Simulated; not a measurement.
{"formula": "Ba2Mg6AgAl", "space_group": "R-3m", "property": "plasma frequency and Fermi velocity", "method": {"name": "r²SCAN", "program": "The DFT code and BoltzTraP2 26.3.1", "known_error": "In our tests on 28 metals, its plasma frequencies missed the measured ones by 13% in the median and were mostly too high, most of all in the magnets Fe and FeSn, at 1.7 and 2.6 times the measured."}, "notes": ["BoltzTraP2 interpolated the bands from 1469 irreducible k-points. The sums over the Fermi surface are at 300 K, without spin–orbit coupling. The plasma frequency is Drude's, unscreened. All electrons are taken to have one mean free path λ, which isn't calculated. Correlations that make electrons heavier are left out."], "structure": {"cell": {"a": 7.271, "c": 19.471}, "sites": [["Ba", "6c", 0, 0, 0.21], ["Mg", "18h", 0.1402, 0.8598, 0.6145], ["Ag", "3a", 0, 0, 0], ["Al", "3b", 0, 0, 0.5]], "relaxed_in": "r²SCAN", "starting_structure": "a calculated one from the Alexandria database"}, "values": {"plasma_frequency_eV": 2.8, "rms_fermi_velocity_1e5_m_per_s": 4.38, "resistivity_times_mean_free_path_1e-16_ohm_m2": 28.2, "lowest_plasma_frequency_eV": 2.09, "highest_plasma_frequency_eV": 3.1, "resistivity_times_mean_free_path_along_best_axis_1e-16_ohm_m2": 23.6, "resistivity_times_mean_free_path_along_worst_axis_1e-16_ohm_m2": 46.5}, "ground_state": {"method": "r²SCAN", "program": "dft", "energy_above_hull_meV_per_atom": 70, "magnetic_order": "none"}, "notes_on_the_results": {"notes": ["The plasma frequency is 3.10 eV in the ab plane and 2.09 along c, with a root mean square of 2.80. On their own k-mesh, these sums have 0.47 states per eV and atom at the Fermi level.", "The resistivity times λ is 23.6 × 10⁻¹⁶ Ω m² in the ab plane and 46.5 along c, with a harmonic mean of 28.2."]}, "run_times": {"this_property": ["r²SCAN single point with band energies (10 atoms, 196 k-points, bands at 40 k-points): 20 s on 4 vCPUs (Intel Xeon).", "r²SCAN single point with band energies, 8 runs (10 atoms, 196 k-points): from 10 s (bands at 85 k-points) to 48 s (bands at 320 k-points) on 16 vCPUs, summing to 3.0 min.", "BoltzTraP2, band interpolation and Boltzmann transport, 5 runs (10 atoms, 4 bands): from 2 s (40 irreducible k-points) to 16 s (1,469 irreducible k-points) on 4 vCPUs (AMD EPYC), summing to 28 s.", "Together these used 51 vCPU-minutes."]}}